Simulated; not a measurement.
{"formula": "Cu3SbSe3", "space_group": "Pnma", "property": "point defect", "of": {"defect": "Cu vacancy", "site": ["Cu", "4c", 0.209, 0.25, 0.0532]}, "method": {"name": "HSE06 supercell at one k-point, with the atoms held where r²SCAN left them after a search in PBEsol, and corrected for its size", "program": "VASP 6.6.1, with our DFT code for the band gap and the permittivities, and pydefect 0.10.1 for the correction"}, "notes": ["Charges from +1 to −1 were calculated, in a supercell of 56 atoms whose images lie 10.5 Å apart. There, at one mean-value k-point, away from Γ, VASP relaxed nine defect structures with PBEsol, and then, with r²SCAN, the best at each charge that the defect held. A relaxation stops, often at its first step in the second functional, once it is predicted to gain under 4 meV more in the first or 8 meV in the second, and that gain is counted. One that runs out of steps may have up to 50 meV left. The size correction (after Kumagai and Oba) uses a static permittivity of 12.2 to 18.9 by axis. Of two sites it is on the one that is lowest at a charge of −1, by 0.26 eV in PBEsol. Its other charges were started only there, and on another site its levels may differ.", "A shallow level's depth isn't the hybrid's own, since the model takes its mass and permittivity from the study in r²SCAN.", "The remaining notes are on the crystal's structure and ground state.", "r²SCAN puts Cu's and Ag's filled d levels too high, so such a compound's gap is typically 0.6 to 1.1 eV too narrow, and can close."], "caution": "Some of these results are doubtful; see the notes after them.", "structure": {"cell": {"a": 8.017, "b": 10.604, "c": 6.829}, "sites": [["Cu", "4c", 0.209, 0.25, 0.0532], ["Cu", "8d", 0.1034, 0.0508, 0.2269], ["Sb", "4c", 0.2472, 0.25, 0.6165], ["Se", "4c", 0.0089, 0.25, 0.3555], ["Se", "8d", 0.1576, 0.0598, 0.8449]], "relaxed_in": "r²SCAN", "starting_structure": "a measured one from the Crystallography Open Database"}, "values": {"host_band_gap_eV": 1.32, "stable_charges": [0, -1], "transition_levels": [{"charges": "0/-1", "above_valence_band_eV": 0.03, "below_conduction_band_eV": 1.29, "kind": "shallow acceptor"}]}, "ground_state": {"method": "r²SCAN", "program": "our DFT code", "energy_above_hull_meV_per_atom": 31, "magnetic_order": "none"}, "notes_on_the_results": {"notes": ["VASP then ran HSE06 on two of the defect's structures and on the perfect cell, with the atoms held. Those are the states that were stable in r²SCAN or might become so, and the hybrid hasn't tested any other charge. The valence-band top is the perfect cell's highest level, moved by r²SCAN's step from its k-point to the true top, and the gap of 1.3 eV is HSE06's by our DFT code. These values leave out spin–orbit coupling, which narrows the ground state's gap by 0.03 eV.", "As the Fermi level rises through the gap, the defect's charge goes from 0 to −1. (0/−1) is shallow: no deeper state of its hole was found, and a hydrogen-like model with a calculated band mass of 0.55 free-electron masses binds it by roughly 0.028 eV. No positive state was found to be stable in the gap.", "Counting from the valence-band top, the study from r²SCAN's energies, in the same gap, has (0/−1) shallow, about 0.028 eV from the valence-band top by a hydrogen-like model.", "At a charge of −1, its 4 nearest Se (at first 2.48 to 2.61 Å away) move by under 0.05 Å on average, its 2 nearest Cu (at first 2.57 Å away) move about 0.1 Å inwards, and its nearest Sb (at first 3.00 Å away) moves about 0.2 Å inwards.", "In HSE06 some of the charge is in a band at a charge of 0, so that state is left out.", "These further numbers aren't settled. A state at a charge of 0 isn't counted, since some of the charge is in a band. If it is counted, then by HSE06's own states, at 0 and −1, (0/−1) lies 0.09 eV inside the valence band. The energy of so spread a hole depends on the cell. At its one k-point, the perfect crystal's highest filled level lies 0.32 eV below the valence-band top, and the hole gains up to 0.11 eV by exchange with itself."], "on_the_method": {"known_error": "This sort of defect wasn't checked systematically, but donors' levels deeper than 0.1 eV were 0.3 eV from measured ones on average, and anion vacancies' 0.5 eV."}}, "run_times": {"this_property": ["Our DFT code, HSE06 single point with band energies (28 atoms, 36 k-points, bands at 4 k-points): 9.9 min on 32 vCPUs (AMD EPYC).", "Our DFT code, r²SCAN single point with band energies (28 atoms, 54 k-points, bands at 4 k-points): 16 s on 16 vCPUs (AMD EPYC).", "Our DFT code, r²SCAN DFPT Γ-point phonons, permittivity and Born charges with their ground state (28 atoms, 54 k-points, further k-points of its own for the field's response): 7.7 min on 16 vCPUs (AMD EPYC).", "pydefect, finite-size charge corrections, 9 runs: 2 to 3 s each on 4 vCPUs (Intel Xeon), summing to 19 s.", "Its runs, timed or not, include those on the perfect crystal, and the semilocal search for the defect's structures."]}}